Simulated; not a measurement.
{"material": "amorphous Ho₀.₇Hf₀.₃O₁.₆₅ on 4H-SiC", "family": "amorphous insulators on GaN and silicon carbide", "design": {"channel": "4H-SiC", "host": "Ho", "guest": "Hf", "share": 0.3, "nitrogen": 0}, "what": "band alignment of amorphous Ho₀.₇Hf₀.₃O₁.₆₅ on 4H-SiC(0001)", "method": "The line-up is the mean of 10 stacks in r²SCAN, and the insulator's edges are the median of 6 vibrating cells in dielectric-dependent PBE0. All were quenched with the learned potential PET-MAD. The channel's edges are HSE06's, with spin–orbit coupling. The code is our DFT code, but for the channel's lattice and spin–orbit shift and the permittivity, which are VASP's. The interfaces are abrupt, with no interlayer. A stack has a gap if r²SCAN gives it over 0.3 eV at its one k-point. The others are averaged in, and the barriers are unsound if they are the majority. The optical permittivity is from r²SCAN in VASP.", "check_against_measurements": {"summary": "Barriers for holes were compared with 18 photoemission values from three groups, mostly of simple oxides on GaN. A change of insulator within one group's values was 0.63 eV off, against 1.03 eV for predicting no change, but among the metal oxides alone it was hardly better than predicting no change. Barriers for electrons failed the same check (1.6 eV off, no better than no change), and oxynitrides, the interface's own dipole and the other properties are unchecked.", "properties": {"barrier for holes": {"bar": "missed, with an error in a change of 0.63 eV, where 0.5 was allowed and predicting no change gives 1.03", "least_change_taken_as_resolved": "0.65 eV"}}, "failed": {"barrier for electrons": "an error in a change of 1.63 eV, against a bar of 0.50 and 1.60 for predicting no change"}}, "known_limit": "Against 12 measured cases on GaN and SiC, ten of this method's conduction edges were within about 0.8 eV, as often high as low. MgO's was about 3 eV too low, and that of an oxide of Al and Ti 1.5 eV too high. So a change in the barrier for electrons between insulators was no better than predicting none. Where our DFT code holds a lanthanide's 4f shell in the core, it uses pslibrary's PAW files with an added f projector. That projector was set by agreement with VASP, so a repeat in VASP isn't wholly independent.", "caveats": ["The learned potential treated Ho as Y. DFT has Ho with its 4f shell in the core, so the edges leave out any 4f levels.", "By our own rule, a cell is partly crystallised if its cations' strongest Bragg peak is over half a perfect crystal's. Glassy ones have 0.15 to 0.4 of it, and some lie between.", "The hybrid's gaps of these glasses can miss those of real films by about 2 eV either way. Silica's is 9.9 eV against a measured 8.9 (Afanas'ev and Stesmans, 2000), and MgO's barriers on GaN are 2.3 eV for holes and 0.1 for electrons, against a measured 1.2 and 2.8 (Supardan and colleagues, 2019)."], "percent_of_stacks_with_a_gap": 100.0, "channel_gap_ev": 3.137, "values": {"electron_barrier_ev": 0.225, "hole_barrier_ev": 2.445, "insulator_gap_ev": 5.807, "density_g_cm3": 8.696, "optical_permittivity": 3.855}, "standard_errors_of_sampling": {"electron_barrier_ev": 0.161, "hole_barrier_ev": 0.101, "insulator_gap_ev": 0.119, "density_g_cm3": 0.057, "optical_permittivity": 0.029}, "partly_crystallised_but_counted_with_the_rest": {"stacks": "4 of 10", "cells_of_the_glass": "0 of 6"}, "definitions": "The barrier for holes is the channel's valence edge less the insulator's, and that for electrons is the insulator's conduction edge less the channel's. By our own rule, the glass's valence edge passes over one filled level for every 20 anions, which in oxides usually puts it 0.2 to 0.7 eV under the highest, and with nitrogen can put it further. Its conduction edge passes over up to as many empty levels that are spread over fewer than ten atoms.", "run_times": ["r²SCAN and HSE06 on the channel's crystal in our DFT code (8 atoms): 8 s on 16 vCPUs (Intel Xeon).", "melt, quench and vibrations of the glass with PET-MAD, 6 runs (98 atoms): 1,692 to 2,451 s each on 4 vCPUs (AMD EPYC).", "r²SCAN relaxation of the glass in our DFT code, 6 runs (98 atoms): 206 to 515 s each on 16 vCPUs (Intel Xeon).", "levels of the glass in our DFT code, once with HSE06 and twice with dielectric-dependent PBE0, 6 runs (98 atoms): 301 to 1,038 s each on 16 vCPUs (AMD EPYC, Intel Xeon).", "melt and quench of the insulator on the channel with PET-MAD, 10 runs (270 atoms): 1,234 to 2,832 s each on 16 vCPUs (AMD EPYC).", "r²SCAN relaxation of the stack in our DFT code, 10 runs (366 atoms): 221 to 665 s each on 16 vCPUs (AMD EPYC, Intel Xeon)."]}